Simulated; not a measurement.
{"formula": "GdTmCu2O4", "space_group": "P-3m1", "property": "effective masses", "method": {"name": "r²SCAN without spin–orbit coupling or phonons, as the bare bands' conductivity masses, averaged over each edge's carriers at 300 K", "program": "Our DFT code and BoltzTraP2 26.3.1", "known_error": "We have no test on magnets or on bands as narrow as its holes', whose masses depend strongly on the functional, and whose real carriers often hop as small polarons."}, "notes": ["A carrier's mass is the harmonic mean over directions.", "The distance to the next band is the least at one k-point, among the states within 0.1 eV of the edge.", "The masses are averaged over magnetic domains.", "Spin–orbit coupling on its heavy atoms can change the masses markedly.", "Real 4f levels, which are left out, can lie within the gap, and then take the place of a band edge.", "The moments are held in their order, which a real crystal may have lost at 300 K. Another order, even of nearly the same energy, can halve or double a heavy mass.", "The remaining notes are on the crystal's structure and ground state.", "Tm is calculated as trivalent, with its 4f electrons held in the core, so their moment and levels are left out. Its PAW file is pslibrary's, regenerated with an added f projector that was set by agreement with VASP.", "r²SCAN binds monovalent Cu in oxides too weakly against divalent Cu and the metal, by about 0.1 eV for each Cu atom in our test against measurement. So it makes Cu₂O unstable against CuO and Cu, though the real one is stable. Tm's empty 4f level may really lie below the conduction band, and narrow the gap.", "The gap in r²SCAN is usually too narrow, unless a real 4f level lies inside it.", "r²SCAN can choose the wrong magnetic order, or give one to a crystal that really has none."], "values": {"electron_mass_mₑ": 1.1, "electron_masses_by_direction_mₑ": {"in the ab plane": 0.92, "along c": 1.8}, "electron_density_of_states_mass_mₑ": 1.9, "effective_density_of_conduction_states_at_300_K_per_cm3": 6.5e+19, "distance_to_the_next_conduction_band_of_its_spin_eV": 0.05, "hole_mass_mₑ": 3.7, "hole_masses_by_direction_mₑ": {"in the ab plane": 2.7, "along c": 14}, "hole_density_of_states_mass_mₑ": 14, "effective_density_of_valence_states_at_300_K_per_cm3": 1.3e+21, "distance_to_the_next_valence_band_of_its_spin_eV": 0.0}, "structure": {"cell": {"a": 3.527, "c": 11.338}, "sites": [["Gd", "1a", 0, 0, 0], ["Tm", "1b", 0, 0, 0.5], ["Cu", "2d", "1/3", "2/3", 0.254], ["O", "2d", "1/3", "2/3", 0.0946], ["O", "2d", "1/3", "2/3", 0.4135]], "relaxed_in": "r²SCAN", "starting_structure": "a calculated one from the Open Quantum Materials Database"}, "ground_state": {"method": "r²SCAN", "program": "our DFT code", "energy_above_hull_meV_per_atom": 33, "magnetic_order_without_the_4f_moments_of_Tm": "antiferromagnetic"}, "notes_on_the_results": {"notes": ["Two bands of one spin meet at the valence top, to within 5 meV.", "The magnetic cell is twice as large as the crystal's primitive cell. That folds the bands, so the next band can be the same one, brought from another wavevector."]}, "run_times": {"this_property": ["Our DFT code, r²SCAN single point with band energies, 5 runs (16 atoms, 288 k-points, spin-polarised): from 49 s (bands at 69 k-points) to 2.6 min (bands at 320 k-points) on 16 vCPUs (Intel Xeon), summing to 6.9 min.", "BoltzTraP2, band interpolation and Boltzmann transport (16 atoms, 26 bands, 589 irreducible k-points): 14 s on 4 vCPUs (Intel Xeon).", "Together these used 1.9 vCPU-hours."]}}